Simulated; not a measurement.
{"formula": "Y4Pt3Zn", "space_group": "Imm2", "property": "relaxed structure and formation energy", "method": {"name": "r²SCAN", "program": "our DFT code", "known_error": "On alloys and other crystals with few anions or none in our tests, it missed measured formation enthalpies by 0.05 eV per atom and volumes by 1.5% on average. Its competing phases and elements may have used any of our builds. Put on one zero, their energies agreed within 0.13 meV per atom in nine of ten, but about one magnetic run in fifty ended in another state."}, "notes": ["A learned potential took the relaxation's first steps, and DFT finished it. No distortion of lower symmetry was looked for, except any that an order of spins or orbitals brings, so the crystal may be unstable against one.", "The values with spin–orbit coupling rest on a further run, with no atom moved. All the others leave it out. In our tests on six compounds, our DFT code and VASP differed by 0.01 eV per atom on average in the coupling's effect on the formation energy.", "The hull is built from a list of measured and predicted phases of these elements, in the same method. Most of those were relaxed by a learned potential and then loosely by DFT, which in a few left the potential's cell as it was.", "In our tests the cohesive energies of 22 transition metals missed by 0.4 eV per atom on average, and a compound carries its elements' errors in proportion.", "The states at the Fermi level are averaged over about 0.1 eV.", "A label such as Y1 counts that element's sites, in the structure's order.", "The formation energy is relative to hcp Y (ferromagnetic in r²SCAN, unlike the real metal; the moments lower that metal by about 40 meV per Y atom), fcc Pt and hcp Zn."], "values": {"formation_energy_eV_per_atom": -1.09, "energy_above_hull_meV_per_atom": 27, "cohesive_energy_eV_per_atom": 5.46, "band_gap_eV": 0.0, "states_at_fermi_level_per_eV_per_atom": 0.65, "unenhanced_sommerfeld_coefficient_mJ_per_K2_per_mol_of_atoms": 1.52, "density_g_per_cm3": 9.24, "volume_Å3_per_atom": 22.61, "magnetic_order": "none", "formation_energy_with_spin_orbit_eV_per_atom": -1.07, "band_gap_with_spin_orbit_eV": 0.0, "states_at_fermi_level_with_spin_orbit_per_eV_per_atom": 0.67, "dimensions_of_bonding": 3, "is_polar": true, "nearest_neighbours_Å": {"Pt–Zn": 2.62, "Pt–Pt": 2.85, "Y–Pt": 2.86}, "neighbours": {"Y1": "7 Pt (4 at 2.94, 1 at 3.01 and 2 at 3.20 Å) and 6 Y (2 at 3.62 and 4 at 3.70 Å)", "Y2": "5 Pt (1 at 2.89 and 4 at 2.97 Å), 2 Zn at 3.18 Å and 6 Y (4 at 3.70 and 2 at 3.76 Å)", "Y3": "6 Pt (4 at 2.92 and 2 at 3.11 Å), 1 Zn at 3.20 Å and 6 Y (2 at 3.62 and 4 at 3.76 Å)", "Y4": "3 Pt (1 at 2.86 and 2 at 3.26 Å), 4 Zn at 2.99 Å and 6 Y at 3.76 Å", "Pt1 and Pt3": "2 Pt at 2.85 Å and 7 Y at 2.86 to 3.20 Å", "Pt2": "2 Zn at 2.62 Å (99° apart) and 7 Y (4 at 2.97, 1 at 3.01 and 2 at 3.26 Å)", "Zn": "2 Pt at 2.62 Å (99° apart) and 7 Y (4 at 2.99, 2 at 3.18 and 1 at 3.20 Å)"}, "shortest_distances_of_other_pairs_Å": {"Zn–Zn": 3.98}, "lowest_mixture_of_other_formulas": [{"formula": "YPt", "space_group": "Pnma", "share_of_atoms": 0.5, "formation_energy_eV_per_atom": -1.351, "structure_is_from": "the Materials Project"}, {"formula": "Y2PtZn", "space_group": "P2_1/m", "share_of_atoms": 0.5, "formation_energy_eV_per_atom": -0.884, "structure_is_from": "Alexandria"}], "energy_above_that_mixture_meV_per_atom": 27}, "structure": {"cell": {"a": 3.975, "b": 4.185, "c": 21.749}, "sites": [["Y", "2a", 0, 0, 0], ["Y", "2a", 0, 0, 0.3933], ["Y", "2b", 0, 0.5, 0.1361], ["Y", "2b", 0, 0.5, 0.7468], ["Pt", "2a", 0, 0, 0.5262], ["Pt", "2a", 0, 0, 0.8618], ["Pt", "2b", 0, 0.5, 0.6153], ["Zn", "2b", 0, 0.5, 0.2834]], "relaxed_in": "r²SCAN", "before_relaxation": {"source": "a calculated one, made by putting other elements into a structure from the Materials Project or the Crystallography Open Database and relaxing it with the learned potential PET-OMat", "space_group": "Imm2", "cell": {"a": 4.048, "b": 4.099, "c": 22.059}, "sites": [["Y", "2a", 0, 0, 0], ["Y", "2a", 0, 0, 0.3943], ["Y", "2b", 0, 0.5, 0.139], ["Y", "2b", 0, 0.5, 0.7482], ["Pt", "2a", 0, 0, 0.527], ["Pt", "2a", 0, 0, 0.8625], ["Pt", "2b", 0, 0.5, 0.6169], ["Zn", "2b", 0, 0.5, 0.2837]]}}, "notes_on_the_results": {"notes": ["Another structure of this formula, one from Alexandria in space group Pmm2, lies 27 meV per atom below the crystal. That structure has a formation energy of −1.117 eV per atom and 22.4 Å³ per atom, and is listed with 8 atoms in its primitive cell. On its own mesh of k-points, that structure's gap is zero in r²SCAN.", "No lower state came from starting with parallel or opposed spins."]}, "run_times": {"relaxation_and_ground_state": ["Our DFT code, r²SCAN single point, 9 runs: from 8 s (8 atoms, 200 k-points, light settings) to 2.4 min (16 atoms, 100 k-points, spin-polarised, light settings) on 4 vCPUs, summing to 8.3 min.", "Our DFT code, r²SCAN single point, 2 runs (8 atoms): 7 s (200 k-points, spin-polarised, light settings) and 13 s (560 k-points) on 16 vCPUs (AMD EPYC).", "Our DFT code, r²SCAN relaxation (8 atoms, 200 k-points, 6 steps): 2.0 min on 4 vCPUs (AMD EPYC 7R43).", "Our DFT code, r²SCAN single point with band energies (8 atoms, 240 k-points, bands at 206 k-points): 94 s on 4 vCPUs (Intel Xeon Platinum 8124M).", "Our DFT code, r²SCAN single point with density of states (8 atoms, 144 k-points, 1,152-point k-mesh for the density of states): 34 s on 4 vCPUs (Intel Xeon 6975P-C).", "Our DFT code, r²SCAN+SOC single point with density of states (8 atoms, 144 k-points, 1,152-point k-mesh for the density of states): 35 s on 16 vCPUs (AMD EPYC).", "Together these used 65 vCPU-minutes."]}}